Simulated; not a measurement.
{"formula": "NbF5", "space_group": "C2/m", "property": "relaxed structure and ground state", "method": {"name": "rVV10", "program": "VASP 6.6.1", "in_general": "The crystal is relaxed with density functional theory in VASP, a plane-wave PAW code, using rVV10, a nonlocal van der Waals functional, with spin. DFT starts from a learned potential's guess (PET-MAD or PET-OMat) where that lies near the starting structure, and from the starting structure too where the guess goes far. A few collinear magnetic orders are tried wherever a moment survives, and the relaxation keeps the starting symmetry unless such an order lowers it. All this is at 0 K, for perfectly ordered crystals, without zero-point energy, spin–orbit coupling or a Hubbard U. VASP gives the energies, forces and stresses, and our own optimiser moves the atoms and the cell, with the stress corrected for the finite cutoff."}, "values": {"volume_Å3_per_atom": 14.01, "density_g_per_cm3": 3.71, "formation_energy_eV_per_atom": -3.217, "band_gap_eV": 4.78, "least_direct_gap_eV": 4.79, "magnetic_order": "none"}, "structure": {"cell": {"a": 9.498, "b": 14.373, "c": 4.977, "beta": 98.28}, "sites": [["Nb", "4g", 0, 0.2055, 0], ["Nb", "4i", 0.2633, 0, 0.7396], ["F", "4i", 0.1291, 0, 0.4229], ["F", "4i", 0.3497, 0, 0.1073], ["F", "8j", 0.113, 0.1876, 0.3397], ["F", "8j", 0.1214, 0.2908, 0.8721], ["F", "8j", 0.1238, 0.0965, 0.8786], ["F", "8j", 0.1277, 0.4022, 0.3598]], "relaxed_in": "rVV10", "starting_structure": "a calculated one from the Materials Project", "before_relaxation": {"space_group": "C2/m", "cell": {"a": 9.51, "b": 14.378, "c": 4.941, "beta": 98.57}, "sites": [["Nb", "4g", 0, 0.2051, 0], ["Nb", "4i", 0.2626, 0, 0.7419], ["F", "4i", 0.1276, 0, 0.4227], ["F", "4i", 0.3468, 0, 0.1153], ["F", "8j", 0.1129, 0.1861, 0.3434], ["F", "8j", 0.122, 0.2904, 0.873], ["F", "8j", 0.1235, 0.0963, 0.8799], ["F", "8j", 0.1273, 0.4021, 0.3538]]}}, "notes_on_the_results": {"notes": ["Relaxed NbF₅: space group C2/m, 24 atoms in the primitive cell, 14.01 Å³ per atom, 3.71 g/cm³", "Neighbours: Nb1 and Nb2 have 6 F at 1.85 to 2.10 Å [NbF₆ octahedron, uneven bonds, angles 83 to 98°]. F1, F2, F3, F4 and F6 have 1 Nb at 1.85 to 1.89 Å. F5 has 2 Nb at 2.10 Å (173° apart).", "The strongest bonds, judged by their lengths, form separate Nb₄F₂₀ groups, and the shortest contact between those is F–F at 2.67 Å.", "Formation energy: −3.217 eV per atom, from bcc Nb (space group Im-3m) and F₂ molecules.", "Magnetism: no moments survive from a start with parallel spins.", "Band gap (rVV10): 4.78 eV, indirect, from Γ to the zone-boundary point k = (0, 1, 0). The least direct gap is 4.79 eV, at a point near k = (0.16, 1, 0.21). Here k is in the reciprocal axes of the conventional cell."]}, "run_times": {"this_calculation": ["VASP, rVV10 single point (24 atoms, 16 k-points, spin-polarised, light settings): 2.1 min on 32 vCPUs (AMD EPYC).", "The learned potential PET-OMat, finite-difference Hessian to precondition DFT's relaxation, 2 runs (24 atoms): 12 to 14 s each on 4 vCPUs (AMD EPYC).", "VASP, rVV10 relaxation, 2 runs (24 atoms): 8.8 min (16 k-points, 8 steps) and 16 min (72 k-points, 7 steps) on 32 vCPUs.", "VASP, rVV10 single point with band energies (24 atoms, 36 k-points, bands at 164 k-points): 7.5 min on 32 vCPUs (Intel Xeon).", "Together these used 18 vCPU-hours."]}}